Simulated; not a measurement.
{"formula": "C9H11Br2NO5", "space_group": "P-1", "property": "relaxed structure and formation energy", "method": {"name": "r²SCAN+rVV10", "program": "dft", "known_error": "On molecular and organic crystals with hydrogen in our tests, none with a Hubbard U, it put 14 formation energies 0.1 eV per atom below their measured enthalpies, and made volumes 5% too small, on average. Its competing phases and elements may have used any of our builds. Put on one zero, their energies agreed within 0.13 meV per atom in nine of ten, but about one magnetic run in fifty ended in another state."}, "notes": ["The hull is built from a list of measured and predicted phases of these elements, in the same method. Most of those were relaxed by a learned potential and then loosely by DFT, which in a few left the potential's cell as it was.", "The formation energy leaves out zero-point energy, which matters with so much hydrogen.", "The cohesive energy is relative to free atoms, and not to free molecules.", "An organic compound can lie far above the hull and still keep, since its bonds change only over high barriers.", "The groups are judged by their atoms' distances, and leave out bonds to metals.", "A label such as C1 counts that element's sites, in the structure's order.", "The formation energy is relative to graphite, H₂ molecules, O₂ molecules, N₂ molecules and solid Br₂.", "Our list of phases has no other structure of this formula, so none was compared.", "In a crystal of molecules, the gap in r²SCAN+rVV10 was typically 35 to 45% narrower than by G₀W₀ in our tests."], "values": {"formation_energy_eV_per_atom": -0.289, "energy_above_hull_meV_per_atom": 372, "cohesive_energy_eV_per_atom": 4.47, "band_gap_eV": 3.03, "gap_is_direct": false, "least_direct_gap_eV": 3.11, "density_g_per_cm3": 2.21, "volume_Å3_per_atom": 10.0, "magnetic_order": "none", "covalent_groups_of_non_metals_per_formula_unit": {"C9H11Br2NO5": 1}, "dimensions_of_bonding": 0, "is_polar": false, "nearest_neighbours_Å": {"H–O": 0.98, "C–H": 1.09, "O–N": 1.21, "C–O": 1.22, "C–C": 1.51, "C–Br": 1.97}, "neighbours": {"C1": "2 O at 1.22 and 1.32 Å (125° apart) and 1 C at 1.51 Å", "C2, C3 and C9": "1 H at 1.09 Å and 3 C at 1.51 to 1.56 Å", "C4": "1 H at 1.09 Å, 2 C at 1.52 and 1.55 Å (C–C–C 104°) and 1 Br at 1.98 Å", "C5": "3 H at 1.09 Å and 1 O at 1.44 Å", "C6": "2 H at 1.09 Å (110° apart) and 2 C at 1.54 Å (C–C–C 95°)", "C7": "2 C at 1.52 and 1.55 Å, 1 N at 1.53 Å and 1 Br at 1.97 Å", "C8": "1 H at 1.09 Å, 1 O at 1.41 Å and 2 C at 1.55 and 1.56 Å", "H1, H2, H3, H4, H5, H6, H7, H8, H10 and H11": "1 C at 1.09 Å", "H9": "1 O at 0.98 Å, facing 1 O at 1.75 Å (O–H···O 159°)", "O1": "2 C at 1.32 and 1.44 Å (115° apart)", "O2": "1 C at 1.22 Å", "O3 and O4": "1 N at 1.21 to 1.22 Å", "O5": "1 H at 0.98 Å and 1 C at 1.41 Å", "N": "2 O at 1.21 and 1.22 Å (126° apart) and 1 C at 1.53 Å", "Br1 and Br2": "1 C at 1.97 to 1.98 Å"}, "lowest_mixture_of_other_formulas": [{"formula": "(H3O)Br·2H2O", "space_group": "Cc", "share_of_atoms": 0.393, "formation_energy_eV_per_atom": -0.978, "structure_is_from": "the Materials Project"}, {"formula": "C", "share_of_atoms": 0.286}, {"formula": "NH4Br", "space_group": "P-43m", "share_of_atoms": 0.214, "formation_energy_eV_per_atom": -0.6, "structure_is_from": "the Materials Project"}, {"formula": "CO2", "space_group": "Pa-3", "share_of_atoms": 0.107, "formation_energy_eV_per_atom": -1.384, "structure_is_from": "the Materials Project"}], "energy_above_that_mixture_meV_per_atom": 372}, "structure": {"cell": {"a": 6.574, "b": 7.571, "c": 12.126, "alpha": 87.52, "beta": 81.21, "gamma": 69.87}, "sites": [["C", "2i", 0.0001, 0.2851, 0.1742], ["C", "2i", 0.1123, 0.4549, 0.682], ["C", "2i", 0.1503, 0.5164, 0.7957], ["C", "2i", 0.1973, 0.2412, 0.6825], ["C", "2i", 0.2011, 0.0747, 0.0292], ["C", "2i", 0.2907, 0.4956, 0.5981], ["C", "2i", 0.3974, 0.4903, 0.7744], ["C", "2i", 0.4483, 0.1905, 0.6729], ["C", "2i", 0.4788, 0.3865, 0.6626], ["H", "2i", 0.0564, 0.48, 0.3327], ["H", "2i", 0.1214, 0.426, 0.8646], ["H", "2i", 0.1306, 0.1782, 0.755], ["H", "2i", 0.1428, 0.962, 0.0622], ["H", "2i", 0.2225, 0.0759, 0.9386], ["H", "2i", 0.2673, 0.6448, 0.5891], ["H", "2i", 0.3075, 0.433, 0.5164], ["H", "2i", 0.3548, 0.0588, 0.0583], ["H", "2i", 0.3238, 0.9836, 0.2458], ["H", "2i", 0.3552, 0.6227, 0.3719], ["H", "2i", 0.4675, 0.8881, 0.4041], ["O", "2i", 0.0431, 0.2562, 0.065], ["O", "2i", 0.0748, 0.1688, 0.2431], ["O", "2i", 0.2746, 0.6629, 0.1556], ["O", "2i", 0.4253, 0.3654, 0.9561], ["O", "2i", 0.4815, 0.9142, 0.2329], ["N", "2i", 0.4738, 0.6131, 0.1329], ["Br", "2i", 0.1138, 0.1407, 0.5555], ["Br", "2i", 0.455, 0.7301, 0.7665]], "relaxed_in": "r²SCAN+rVV10", "before_relaxation": {"source": "a measured one from the Crystallography Open Database", "space_group": "P-1", "cell": {"a": 6.722, "b": 7.735, "c": 12.155, "alpha": 88.3, "beta": 80.59, "gamma": 69.32}, "sites": [["C", "2i", 0.0091, 0.2857, 0.1755], ["C", "2i", 0.1049, 0.4521, 0.6826], ["C", "2i", 0.1392, 0.5176, 0.7956], ["C", "2i", 0.1901, 0.2413, 0.6832], ["C", "2i", 0.1991, 0.0704, 0.0305], ["C", "2i", 0.2821, 0.4871, 0.5968], ["C", "2i", 0.3844, 0.4888, 0.7722], ["C", "2i", 0.4379, 0.1901, 0.6704], ["C", "2i", 0.4661, 0.3806, 0.6609], ["H", "2i", 0.0446, 0.4904, 0.3347], ["H", "2i", 0.1112, 0.4346, 0.8561], ["H", "2i", 0.1338, 0.1977, 0.7559], ["H", "2i", 0.1508, 0.9742, 0.0671], ["H", "2i", 0.2142, 0.0555, 0.9494], ["H", "2i", 0.2622, 0.6198, 0.5904], ["H", "2i", 0.2981, 0.4307, 0.5223], ["H", "2i", 0.3384, 0.0594, 0.0504], ["H", "2i", 0.3609, 0.9764, 0.253], ["H", "2i", 0.3878, 0.624, 0.3759], ["H", "2i", 0.4902, 0.8851, 0.4], ["O", "2i", 0.0423, 0.2503, 0.0665], ["O", "2i", 0.0898, 0.1785, 0.2428], ["O", "2i", 0.2956, 0.662, 0.1593], ["O", "2i", 0.4071, 0.3745, 0.9539], ["O", "2i", 0.4929, 0.9136, 0.2373], ["N", "2i", 0.4919, 0.6094, 0.1355], ["Br", "2i", 0.1084, 0.1393, 0.5592], ["Br", "2i", 0.4411, 0.7204, 0.7622]]}}, "measured": ["Measured at 173 K: a = 6.722 Å, b = 7.735 Å, c = 12.155 Å, α = 88.30°, β = 80.59° and γ = 69.32° (Lemmerer and Michael, Acta Crystallographica C, 2011; COD 2018182). The relaxed volume is 4.0% smaller. In the measured cell, the relaxed fractional coordinates put every atom but H within 0.16 Å of its measured place, and every H within 0.27 Å. A measured place of H is often rough, above all where it was found with X-rays, which hardly see H and put it too near the atom that it is bonded to."], "notes_on_the_results": {"notes": ["DFT reaches this structure both by itself and after a learned potential has taken the relaxation's first steps. No distortion of lower symmetry was looked for, except any that an order of spins or orbitals brings, so the crystal may be unstable against one.", "The strongest bonds, judged by their lengths, form separate C₉H₁₁O₅NBr₂ groups, and the shortest contact between those is H–O at 1.75 Å. Between atoms other than H it is O–O at 2.69 Å.", "No moments survive from a start with parallel spins.", "The band gap is indirect, from the zone-boundary point k = (0.5, 0, 0.5) to the zone-boundary point k = (0.5, 0.5, 0.5). The least direct gap lies at a point near k = (0.43, 0.07, 0.41). Here k is in the reciprocal axes of the conventional cell."]}, "run_times": {"relaxation_and_ground_state": ["The learned potential PET-MAD, first guess at the structure, which DFT may not use (56 atoms): 30 s on 4 vCPUs (Intel Xeon).", "r²SCAN+rVV10 single point, 2 runs (56 atoms, 18 k-points, spin-polarised): 14 to 18 s each on 16 vCPUs (AMD EPYC).", "r²SCAN+rVV10 relaxation, 4 runs (56 atoms): from 14 s (12 k-points, 11 steps) to 30 s (18 k-points, 14 steps) on 16 vCPUs (AMD EPYC), summing to 85 s.", "r²SCAN+rVV10 single point with band energies, 3 runs (56 atoms, 18 k-points): from 13 s (bands at 30 k-points) to 35 s (bands at 61 k-points) on 16 vCPUs, summing to 74 s.", "Together these used 53 vCPU-minutes."]}}